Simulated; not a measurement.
{"formula": "AsSeI", "space_group": "P2_1/m", "property": "relaxed structure and ground state", "method": {"name": "OFR2", "program": "VASP 6.6.1", "in_general": "The crystal is relaxed with density functional theory in VASP, a plane-wave PAW code, using OFR2, a meta-GGA functional that takes the density's Laplacian in place of the orbitals' kinetic energy, with spin. DFT starts from a learned potential's guess (PET-MAD or PET-OMat) where that lies near the starting structure, and from the starting structure too where the guess goes far. A few collinear magnetic orders are tried wherever a moment survives, and the relaxation keeps the starting symmetry unless such an order lowers it. All this is at 0 K, for perfectly ordered crystals, without zero-point energy, spin–orbit coupling, a Hubbard U or long-range dispersion forces. VASP gives the energies, forces and stresses, and our own optimiser moves the atoms and the cell, with the stress corrected for the finite cutoff. In our tests 14 of 17 magnets with up to four atoms gave a result, for 4 to 38 core-hours each, and most larger ones hadn't after three hours on 16 CPUs. Its stress missed its energy's slope by enough to move the volumes of elemental H, Mn and Fe by 4 to 5%, and its forces on Zr were noisy by up to 0.08 eV/Å. Two elements that it doesn't take here converged in it to energies that seem too low by over 0.1 eV per atom, and a compound could do the same.", "caveats": ["Spin–orbit coupling, which is left out, may narrow this gap. In our tests on 207 iodides, pooled over methods from PBE and r²SCAN to hybrids and G₀W₀, it took 0.2 eV off the gap in the median, and up to 0.5.", "In our tests this functional took one or more elements, which it isn't run on, to energies that seem too low by over 0.1 eV per atom. A compound could do the same."]}, "structure": {"cell": {"a": 6.791, "b": 3.889, "c": 6.875, "beta": 92.96}, "sites": [["As", "2e", 0.2198, 0.25, 0.4975], ["Se", "2e", 0.9098, 0.25, 0.2878], ["I", "2e", 0.6094, 0.25, 0.7739]], "relaxed_in": "OFR2", "starting_structure": "a measured one from the Crystallography Open Database", "before_relaxation": {"space_group": "P2_1/c", "cell": {"a": 8.839, "b": 4.189, "c": 12.729, "beta": 129.99}, "sites": [["As", "4e", 0.2187, 0.1378, 0.3608], ["Se", "4e", 0.0844, 0.5389, 0.1814], ["I", "4e", 0.3577, 0.0106, 0.0819]]}}, "values": {"volume_Å3_per_atom": 30.22, "density_g_per_cm3": 5.14, "formation_energy_eV_per_atom": -0.184, "band_gap_eV": 1.18, "least_direct_gap_eV": 1.34, "magnetic_order": "none"}, "measured": ["The calculation began from the structure of COD 1530126 (Doklady Akademii Nauk SSSR 251, 1396, 1980)."], "notes_on_the_results": {"notes": ["Relaxed AsSeI: space group P2_1/m, 6 atoms in the primitive cell, 30.22 Å³ per atom, 5.14 g/cm³", "The crystal began in space group P2_1/c with 12 atoms in the primitive cell, and ended within 0.03 Å of this higher symmetry.", "Neighbours: As has 3 Se (1 at 2.49 and 2 at 2.62 Å) and 3 I (2 at 2.97 and 1 at 3.18 Å) [AsSe₃I₃ octahedron, uneven bonds, angles 82 to 96°]. Se has 3 As (1 at 2.49 and 2 at 2.62 Å). I has 3 As (2 at 2.97 and 1 at 3.18 Å).", "The strongest bonds, judged by their lengths, form layers, and the shortest contact between those is Se–I at 3.99 Å.", "DFT ends in this structure from a learned potential's guess, which lay near the starting structure.", "Formation energy: −0.184 eV per atom, from grey As (space group R-3m), trigonal Se (space group P3_121) and solid I₂ (space group Cmce).", "Magnetism: no moments survive from a start with parallel spins.", "Band gap (OFR2): 1.18 eV, indirect, from a point near k = (0.25, 0.13, 0.33) to the zone-boundary point k = (0, 0, 0.5). The least direct gap is 1.34 eV, at a point near k = (0.34, 0, −0.14). Spin–orbit coupling, which is left out, may narrow this gap. In our tests on 207 iodides, pooled over methods from PBE and r²SCAN to hybrids and G₀W₀, it took 0.2 eV off the gap in the median, and up to 0.5. Here k is in the reciprocal axes of the conventional cell."]}, "run_times": {"this_calculation": ["VASP, OFR2 single point, 2 runs (spin-polarised, light settings): 73 s (6 atoms, 24 k-points) and 4.2 min (12 atoms, 12 k-points) on 4 vCPUs (AMD EPYC).", "The learned potential PET-OMat, finite-difference Hessian to precondition DFT's relaxation, 5 runs: from 8 s to 13 s (both of those: 12 atoms) on 4 vCPUs (AMD EPYC), summing to 48 s.", "VASP, OFR2 relaxation, 4 runs: from 6.7 min (12 atoms, 60 k-points, 3 steps) to 72 min (12 atoms, 12 k-points, 22 steps) on 16 vCPUs (AMD EPYC), summing to 98 min.", "VASP, OFR2 relaxation (6 atoms, 24 k-points, 4 steps): 13 min on 4 vCPUs (AMD EPYC).", "VASP, OFR2 single point with band energies (6 atoms, 48 k-points, bands at 209 k-points): 2.5 min on 16 vCPUs (AMD EPYC).", "Together these used 28 vCPU-hours."]}}